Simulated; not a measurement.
{"formula": "Nd10OSe14", "space_group": "I4_1/acd", "property": "relaxed structure and ground state", "method": {"name": "LDA", "program": "our DFT code", "in_general": "The crystal is relaxed with density functional theory in our DFT code, a plane-wave PAW code, using LDA, the local density approximation, with spin. DFT starts from a learned potential's guess (PET-MAD or PET-OMat) where that lies near the starting structure, and from the starting structure too where the guess goes far. A few collinear magnetic orders are tried wherever a moment survives, and the relaxation keeps the starting symmetry unless such an order lowers it. All this is at 0 K, for perfectly ordered crystals, without zero-point energy, spin–orbit coupling, a Hubbard U or long-range dispersion forces.", "caveats": ["Holding 4f in the core can leave false steps in formation energy against La and Lu, which keep it in the valence. We haven't measured them in LDA. A frozen 4f shell overstates the lanthanides' contraction. In our r²SCAN tests against measured cells, insulators' volumes were typically 2% too large with Pr or Nd and 1 to 2% too small with Dy to Tm, against 0.5% too large with Y, La or Lu.", "Its PAW files were made for PBE, and in tests two programs' LDA formation energies typically differed by 0.01 eV per atom, and by 0.02 in oxides.", "Our PAW files hold the 4f electrons of Nd in the core, as those of a trivalent ion, so its 4f moments and levels are left out unless a method treats that shell by name."]}, "notes": ["Nd is calculated as trivalent, with its 4f electrons held in the core, so their moment and levels are left out. Its PAW file is pslibrary's, regenerated by Quantum ESPRESSO 7.5's atomic code with an added f projector that was set by agreement with VASP.", "Holding 4f in the core can leave false steps in formation energy against La and Lu, which keep it in the valence. We haven't measured them in LDA. A frozen 4f shell overstates the lanthanides' contraction. In our r²SCAN tests against measured cells, insulators' volumes were typically 2% too large with Pr or Nd and 1 to 2% too small with Dy to Tm, against 0.5% too large with Y, La or Lu."], "structure": {"origin_choice": 2, "cell": {"a": 15.377, "c": 20.314}, "sites": [["Nd", "16f", 0.1326, 0.3826, 0.125], ["Nd", "32g", 0.0034, 0.1213, 0.8094], ["Nd", "32g", 0.1316, 0.0262, 0.0476], ["O", "8a", 0, 0.25, 0.375], ["Se", "16e", 0.3576, 0, 0.25], ["Se", "32g", 0.0207, 0.1189, 0.5017], ["Se", "32g", 0.0394, 0.0703, 0.1714], ["Se", "32g", 0.1583, 0.0697, 0.9078]], "relaxed_in": "LDA", "starting_structure": "a measured one from the Crystallography Open Database", "before_relaxation": {"space_group": "I4_1/acd", "origin_choice": 2, "cell": {"a": 15.598, "c": 20.629}, "sites": [["Nd", "16f", 0.1338, 0.3838, 0.125], ["Nd", "32g", 0.0046, 0.1208, 0.8093], ["Nd", "32g", 0.1296, 0.0269, 0.0474], ["O", "8a", 0, 0.25, 0.375], ["Se", "16e", 0.354, 0, 0.25], ["Se", "32g", 0.0225, 0.1188, 0.5024], ["Se", "32g", 0.0388, 0.0706, 0.1716], ["Se", "32g", 0.157, 0.0711, 0.9073]]}}, "values": {"volume_Å3_per_atom": 24.02, "density_g_per_cm3": 7.09, "formation_energy_eV_per_atom": -2.052, "band_gap_eV": 1.25, "least_direct_gap_eV": 1.28, "magnetic_order_without_4f_moments": "none"}, "measured": ["The calculation began from the structure of COD 1508489 (Weber et al., Crystals, 2012, doi:10.3390/cryst2031136)."], "notes_on_the_results": {"notes": ["Relaxed Nd₁₀OSe₁₄: space group I4_1/acd, 100 atoms in the primitive cell, 24.02 Å³ per atom, 7.09 g/cm³", "Neighbours: Nd1 has 8 Se at 2.90 to 3.12 Å. Nd2 has 1 O at 2.39 Å and 7 Se at 2.86 to 3.33 Å [1 more Se at 3.92 Å]. Nd3 has 8 Se (7 at 2.90 to 3.00 and 1 at 3.42 Å) and 1 Nd at 3.73 Å. O has 4 Nd at 2.39 Å. Se1 has 6 Nd (2 at 2.91, 2 at 3.08 and 2 at 3.12 Å). Se2 has 5 Nd at 2.86 to 3.33 Å. Se3 has 5 Nd at 2.90 to 3.04 Å. Se4 has 6 Nd at 2.94 to 3.42 Å.", "Formation energy: −2.052 eV per atom, from double hcp Nd (space group P6_3/mmc), O₂ molecules and trigonal Se (space group P3_121).", "Magnetism: no moments survive from a start with parallel spins. Nd's 4f moment is left out, since its 4f electrons are held in the core.", "Band gap (LDA): 1.25 eV, indirect, from Γ to a point near k = (0, 0, 0.33). At their nearest, the two edges' k-points lie 0.10 Å⁻¹ apart. The least direct gap is 1.28 eV, at Γ. Here k is in the reciprocal axes of the conventional cell."]}, "run_times": {"this_calculation": ["The learned potential PET-OMat, first guess at the structure, which DFT may not use (100 atoms): 11 s on 4 vCPUs (AMD EPYC).", "Our DFT code, LDA single point, 2 runs (100 atoms): 76 s (16 k-points) and 3.7 min (2×2×2 k-mesh, spin-polarised) on 16 vCPUs (AMD EPYC).", "Our DFT code, LDA relaxation (100 atoms, 2×2×2 k-mesh, 6 steps): 5.7 min on 16 vCPUs (AMD EPYC).", "Our DFT code, LDA single point with band energies, 2 runs (100 atoms, 2×2×2 k-mesh): 7.4 min (bands at 14 k-points) and 8.3 min (bands at 25 k-points) on 16 vCPUs (AMD EPYC).", "Together these used 7.0 vCPU-hours."]}}